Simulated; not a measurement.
{"formula": "KNa2LiH4", "space_group": "Cmcm", "property": "refractive index and optical absorption", "method": {"name": "r²SCAN by independent particles, moved to HSE06's gap, without excitons, local fields, phonons or spin–orbit coupling", "program": "dft", "known_error": "In our tests on 54 crystals with direct gaps over 1.2 eV, it missed the refractive index measured below the gap by 3% on average, while Abbe numbers were about a quarter too high, and absorption near the edge was often only half the measured."}, "notes": ["Coordinates of k are in the reciprocal axes of the conventional cell.", "The remaining notes are on the crystal's structure and ground state.", "The gap in r²SCAN is typically 20 to 30% too narrow, by our tests."], "values": {"refractive_index_at_long_wavelengths": 1.64, "electronic_permittivity": 2.69, "refractive_index_at_589_nm": 1.69, "refractive_index_at_589_nm_by_polarisation": {"along a": 1.68, "along b": 1.69, "along c": 1.69}, "birefringence_at_long_wavelengths": 0.003, "birefringence_at_589_nm": 0.004, "abbe_number": 20, "onset_of_direct_absorption_at_1_per_μm_eV": 5.16, "onset_above_band_gap_eV": 0.36, "onset_of_direct_absorption_at_10_per_μm_eV": 5.54, "direct_absorption_at_589_nm_per_μm": 0, "efficiency_of_an_ideal_solar_cell_0.5_μm_thick_by_direct_absorption_percent": 0.0}, "structure": {"cell": {"a": 3.449, "b": 11.771, "c": 11.597}, "sites": [["K", "4c", 0, 0.102, 0.25], ["Na", "8f", 0, 0.3662, 0.0431], ["Li", "4c", 0, 0.8314, 0.25], ["H", "4a", 0, 0, 0], ["H", "4c", 0, 0.4105, 0.25], ["H", "8f", 0, 0.2589, 0.6218]], "relaxed_in": "r²SCAN", "starting_structure": "a calculated one from the Alexandria database"}, "ground_state": {"method": "r²SCAN", "program": "dft", "energy_above_hull_meV_per_atom": 18, "magnetic_order": "none"}, "notes_on_the_results": {"notes": ["Every transition is moved up by 0.49 eV, which makes the least direct gap 5.10 eV, as in HSE06. The band gap in HSE06 is 4.80 eV, and without phonons nothing is absorbed between the two.", "The transition across r²SCAN's least direct gap, at a point near k = (0.53, 0, 0), is weak: its Kane energy 2|p|²/m is 0.27 eV, as a mean over polarisations (0.00 along a, 0.00 along b and 0.80 along c). The first transition at that point whose mean Kane energy is 1 eV or more lies 0.82 eV higher.", "Some polarisation reaches 1 per μm at 5.11 eV, and at 5.20 eV all of them do, a spread of 0.09 eV. By axis, it is first reached at 5.16 eV along a, 5.20 eV along b and 5.11 eV along c.", "Up to 12 eV, the mean ε₂, smoothed by 0.1 eV, has a peak of 7.3 at 6.1 eV.", "The onsets share the error of HSE06's gap. In our tests on crystals other than halides to which it gave 4 to 6 eV, HSE06 missed 14 measured band gaps by 0.4 eV on average, nearly always too narrow, and 28 edges of absorption by as much, either way."]}, "run_times": {"this_property": ["HSE06 single point with band energies (16 atoms, 24 k-points, bands at 6 k-points): 6 s on 16 vCPUs (AMD EPYC).", "r²SCAN single point with independent-particle optics (16 atoms, 80 k-points, 40-point k-mesh for the optics, 84 bands, k·p interpolation between the k-points): 52 s on 4 vCPUs (Intel Xeon).", "r²SCAN single point with independent-particle optics (16 atoms, 80 k-points, 1 k-point for the optics, 32 empty bands): 14 s on 4 vCPUs (Intel Xeon).", "Together these used 6.0 vCPU-minutes."]}}